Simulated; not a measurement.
{"formula": "Nb2NiSe5", "space_group": "Cmcm", "property": "relaxed structure and formation energy", "method": {"name": "r²SCAN+rVV10", "program": "dft", "known_error": "On layered crystals in our tests, it missed measured formation enthalpies by 0.08 eV per atom and volumes by 1.9% on average. Its competing phases and elements may have used any of our builds. Put on one zero, their energies agreed within 0.13 meV per atom in nine of ten, but about one magnetic run in fifty ended in another state."}, "notes": ["A learned potential took the relaxation's first steps, and DFT finished it. No distortion of lower symmetry was looked for, except any that an order of spins or orbitals brings, so the crystal may be unstable against one.", "The hull is built from a list of measured and predicted phases of these elements, in the same method. Most of those were relaxed by a learned potential and then loosely by DFT, which in a few left the potential's cell as it was.", "In our tests the cohesive energies of 22 transition metals missed by 0.4 eV per atom on average, and a compound carries its elements' errors in proportion.", "A label such as Se1 counts that element's sites, in the structure's order.", "The formation energy is relative to ferromagnetic fcc Ni, bcc Nb and trigonal Se.", "Our list of phases has no other structure of this formula, so none was compared."], "caution": "Some of these results are doubtful; see the notes after them.", "structure": {"cell": {"a": 3.479, "b": 12.899, "c": 15.728}, "sites": [["Ni", "4c", 0, 0.2057, 0.25], ["Nb", "8f", 0, 0.2746, 0.6101], ["Se", "4c", 0, 0.8286, 0.25], ["Se", "8f", 0, 0.0849, 0.1413], ["Se", "8f", 0, 0.3572, 0.047]], "relaxed_in": "r²SCAN+rVV10", "before_relaxation": {"source": "a guess, made by putting other elements into another crystal's structure, and relaxing or resizing it with learned potentials", "space_group": "Cmcm", "cell": {"a": 3.511, "b": 13.508, "c": 15.712}, "sites": [["Ni", "4c", 0, 0.2089, 0.25], ["Nb", "8f", 0, 0.2729, 0.6092], ["Se", "4c", 0, 0.8265, 0.25], ["Se", "8f", 0, 0.0928, 0.1414], ["Se", "8f", 0, 0.3541, 0.0474]]}}, "values": {"formation_energy_eV_per_atom": -0.848, "energy_above_hull_meV_per_atom": 20, "cohesive_energy_eV_per_atom": 4.84, "band_gap_eV": 0.0, "states_at_fermi_level_per_eV_per_atom": 0.2, "unenhanced_sommerfeld_coefficient_mJ_per_K2_per_mol_of_atoms": 0.48, "density_g_per_cm3": 6.02, "volume_Å3_per_atom": 22.06, "magnetic_order": "none", "dimensions_of_bonding": 2, "is_polar": false, "nearest_neighbours_Å": {"Ni–Se": 2.31, "Nb–Se": 2.56}, "neighbours": {"Ni": "4 Se (2 at 2.31 and 2 at 2.35 Å) and 4 Nb at 2.82 Å [NiSe₄ tetrahedron, angles 95 to 117°]", "Nb": "6 Se at 2.56 to 2.69 Å and 2 Ni at 2.82 Å [NbSe₆ octahedron, angles 83 to 102°]", "Se1": "2 Ni at 2.35 Å and 2 Nb at 2.57 Å", "Se2": "1 Ni at 2.31 Å and 2 Nb at 2.56 Å", "Se3": "3 Nb (2 at 2.63 and 1 at 2.69 Å)"}, "shortest_distances_of_other_pairs_Å": {"Ni–Ni": 3.48, "Nb–Nb": 3.48}, "lowest_mixture_of_other_formulas": [{"formula": "NiNb4Se8", "space_group": "P6_3/mmc", "share_of_atoms": 0.406, "formation_energy_eV_per_atom": -0.969, "structure_is_from": "the Materials Project"}, {"formula": "Nb2Ni3Se8", "space_group": "Pbam", "share_of_atoms": 0.406, "formation_energy_eV_per_atom": -0.701, "structure_is_by_analogy": true}, {"formula": "NbSe2", "space_group": "P6_3/mmc", "share_of_atoms": 0.188, "formation_energy_eV_per_atom": -1.009, "structure_is_from": "the Materials Project"}], "energy_above_that_mixture_meV_per_atom": 20}, "notes_on_the_results": {"notes": ["The states at the Fermi level are averaged over about 0.1 eV. Its bands overlap so little that this average may be what gives it most of them, so they and the Sommerfeld coefficient are only rough.", "Through its 4 Se, Ni shares edges with 4 Nb, and corners with 2 Ni (Ni–Se–Ni 95°). Through its 6 Se, Nb shares edges with 2 Ni and 4 Nb, and a corner with 1 Nb (Nb–Se–Nb 118°).", "The strongest bonds, judged by their lengths, form layers, and the shortest contact between those is Se–Se at 3.72 Å.", "No lower state came from starting with parallel or opposed spins.", "It has no gap, as the valence and conduction bands overlap, by at least 0.05 eV."]}, "run_times": {"relaxation_and_ground_state": ["The learned potential PET-OMat, first guess at the structure, which DFT may not use (16 atoms): 10 s on 4 vCPUs (AMD EPYC).", "r²SCAN+rVV10 single point (16 atoms, 40 k-points, spin-polarised): 34 s on 4 vCPUs (AMD EPYC).", "r²SCAN+rVV10 single point, 10 runs (light settings): from 8 s (16 atoms, 120 k-points) to 42 s (32 atoms, 90 k-points, spin-polarised) on 16 vCPUs (AMD EPYC), summing to 3.8 min.", "r²SCAN+rVV10 relaxation, 3 runs (16 atoms): from 20 s (225 k-points, 2 steps) to 38 s (225 k-points, 8 steps) on 16 vCPUs (AMD EPYC), summing to 81 s.", "r²SCAN+rVV10 single point with band energies, 4 runs (16 atoms, 160 k-points): from 18 s (bands at 49 k-points) to 51 s (bands at 429 k-points) on 16 vCPUs (AMD EPYC), summing to 2.0 min.", "Together these used 1.9 vCPU-hours."]}}